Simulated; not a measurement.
{"fragment": "cyclo[CH2CHCHCHCHCH]", "formula": "C6H7", "covered_by": "Si*, 14 in the cell, or 14.4 a nm²", "face": "CsCl-type RuSi(110)", "about": "Part of a network of reactions for the thermal atomic layer deposition of RuSi on itself. The slab was cut from the crystal at rev-vdW-DF2's lattice (a = 2.931 Å), and is 6.3 Å thick, with its lowest 50% of atoms held and Ru and Si outermost. In rev-vdW-DF2 it had the lowest surface energy of 8 endings of 5 low-index faces that aren't polar, each in its smallest cell, at chemical potentials midway between those of the film's equilibria with its two neighbouring solids. In rev-vdW-DF2's tests of this slab with Cl, CO and an adatom, a finer k-mesh than the energies' moved an energy of adsorption by up to 0.03 eV (1.5%), a wider cell (where the site was the same) by 0.02 eV (1.1%), and more held layers by 0.04 eV (2.2%), where the percentages are of those energies' mean size. The film is taken to be this form of the crystal, though it may grow in another, or be amorphous.", "method": "Plane-wave PAW DFT in our DFT code. rev-vdW-DF2 made the structures and vibrations, from starts that learned potentials proposed, and r²SCAN+rVV10, optB88-vdW and RPBE are single points on those structures. optB88-vdW is close kin to rev-vdW-DF2, so their agreement shows little. RPBE has no dispersion, so it binds large fragments too weakly, to the slab and to each other. A star marks what is adsorbed. Energies are electronic, with no zero-point energy unless they say so. PET-MAD ran with D3 dispersion. The slab is Ru32Si32, with its lowest 32 atoms held, in a cell of 0.97 nm² by 25 Å, with a dipole correction. Its k-mesh is 2×2 shifted for structures and 3×3 for energies, which are extrapolated from a Gaussian smearing of 0.2 eV. Each energy had a search for lower electronic states. rev-vdW-DF2's also tested for a magnet, and the other methods have spin only where it found one. In a bond or a structure the slab's atoms are marked (s) and the layer's (l), and z is from the slab's highest atom under the layer alone. Atoms count as bonded within 1.22 times the sum of their covalent radii plus 0.1 Å, and hollows of different stacking aren't told apart. Wavenumbers are with the slab held still, so by the reduced mass the stretch of a bond to one of its atoms is too low, by up to about half where that atom is much the lighter. The layer is held still too, so the stretch of a heavy atom's bond to one of its light atoms can be several times too low. The layer serves as the surface. Its atoms stay near their places in the lowest arrangement found in which all touch the slab, and none of the slab's moves by over about 1.8 Å. Each energy is taken against that layer alone. Whatever the equation names is added to the whole layer. Whether such a layer would form, or last at a process's temperature, isn't tested here.", "the_layer_alone_in_rev-vdW-DF2": {"copies_by_their_bonds": {"Si to 1 Ru and 1 Si": 10, "Si to 2 Ru and 1 Si": 4}, "contacts_of_bonding_length_between_copies": {"Si–Si": 22}}, "known_errors": ["Against 9 binding energies of H, O and small molecules on Ru, Rh and Ir, derived from measurements, the mean absolute error was 0.33 eV (29% of the mean size) in rev-vdW-DF2, 0.49 (43%) in r²SCAN+rVV10, 0.33 (29%) in optB88-vdW and 0.29 (25%) in RPBE. In rev-vdW-DF2, all of them were too strong. RPBE's error is mostly that of NH₃ and two alkanes, which it binds too weakly or not at all. In rev-vdW-DF2, 7 differences between them of over 0.2 eV (0.61 on average) were 25% off, and 100% had the right sign. So rev-vdW-DF2 missed our pass mark (0.2 eV and 25%, with differences under 50% off and 85% right in sign). Trends between faces are barely tested. No measured case had a halogen, a precursor or a large ligand, or was on Mo or a compound.", "That check is of clean faces. Among spectators only two values were checked, water's binding among O on Ru and CO's barrier to burning among O on Rh (with 0.44 of a layer, against the measured 0.5), and the mean absolute error was 0.18 eV (20% of the mean size) in rev-vdW-DF2, 0.33 (37%) in r²SCAN+rVV10, 0.18 (21%) in optB88-vdW and 0.27 (30%) in RPBE. These are too few for a pass.", "A lower arrangement may exist. A fragment that is no step's reactant has seldom had such a start.", "Of 161 random states and tops on covered faces, a search twice as long from another seed found one lower by over 0.1 eV for 29 (18%), by 1.12 eV at most, and only a higher one for 25. It found one for 1 of the 2 that had none.", "In 14 random cases with no spin in the narrower cells, VASP's r²SCAN+rVV10 gave the saddles' heights over their two ends within 0.008 eV of this program's on average (1.0% of their mean size), and 0.04 eV at worst."], "search": "The learned potential PET-MAD relaxed 112 starts, and then 96 changes to the lowest. Another learned potential relaxed the lowest again, with more starts. DFT relaxed 3 of the proposed structures.", "reaction": "6 CH4(g) → cyclo[CH2CHCHCHCHCH]* + 8.5 H2(g)", "its_energy_eV": {"covered": {"rev-vdW-DF2": 5.56, "r²SCAN+rVV10": 6.4, "optB88-vdW": 5.32, "RPBE": 7.52, "range": "2.20 eV, 35% of their mean size (1.08 eV without RPBE)", "signs": "agree"}, "clean": {"rev-vdW-DF2": 5.4, "r²SCAN+rVV10": 6.18, "optB88-vdW": 5.48, "RPBE": 7.63}}, "rise_from_the_clean_face_eV": {"rev-vdW-DF2": 0.16, "r²SCAN+rVV10": 0.22, "optB88-vdW": -0.16, "RPBE": -0.11, "range": "0.38 eV, 234% of their mean size (0.38 eV without RPBE)", "signs": "differ"}, "in_rev-vdW-DF2": {"bonded": "C to 1 Si (×3)", "bonded_on_the_clean_face": "C to 1 Ru (×4); C to 1 Si", "bonds_to_the_slab_Å": {"C1–Si(l)": [1.97], "C3–Si(l)": [1.91], "C5–Si(l)": [1.95]}, "own_bonds_Å": {"C1–C3": 1.53, "C3–C5": 1.53, "C5–C7": 1.53, "C7–C10": 1.5, "C1–C12": 1.49, "C10–C12": 1.34}, "bader_charge_e": -1.76, "bader_charges_e": {"C1": -0.55, "C3": -0.61, "C5": -0.59, "C7": 0.04, "C10": -0.05, "C12": -0.05}, "work_function_eV": {"the_layer_alone": 4.31, "with_it": 3.92}, "structure_Å": "C1 0.00 0.00 4.36; H2 -0.93 -0.43 4.78; C3 -0.15 1.51 4.18; H4 -0.70 1.96 5.03; C5 1.21 2.17 3.96; H6 1.07 3.27 3.92; C7 2.25 1.84 5.03; H8 2.08 2.49 5.91; H9 3.27 2.10 4.68; C10 2.21 0.40 5.47; H11 3.05 0.03 6.05; C12 1.18 -0.41 5.17; H13 1.20 -1.45 5.52; Si(l) 0.08 -0.85 2.58; Si(l) -1.05 1.86 2.52; Si(l) 1.82 1.74 2.16"}, "run_times": ["a search for a fragment's layers with the learned potential PET-MAD (84 atoms): 1,604 s on 16 vCPUs (AMD EPYC).", "anneals by molecular dynamics, and relaxations with a learned potential, and not DFT (78 atoms): 102 s on one shared H100.", "relaxations with a learned potential, and not DFT, 2 runs (78 to 91 atoms): 2 to 34 s each on one shared H100.", "rev-vdW-DF2 relaxation of a slab in our DFT code, 8 runs (78 to 91 atoms): 53 to 239 s each on 16 vCPUs (AMD EPYC, Intel Xeon).", "rev-vdW-DF2 single point on a slab in our DFT code, with a search for lower electronic states, 4 runs (78 to 91 atoms): 32 to 284 s each on 16 vCPUs (AMD EPYC, Intel Xeon).", "a search for a fragment's poses with the learned potential PET-MAD (91 atoms): 790 s on 16 vCPUs (AMD EPYC).", "r²SCAN+rVV10 single point on a slab in our DFT code, with a search for lower electronic states, 2 runs (78 to 91 atoms): 114 to 159 s each on 16 vCPUs (AMD EPYC, Intel Xeon).", "optB88-vdW single point on a slab in our DFT code, with a search for lower electronic states, 2 runs (78 to 91 atoms): 37 to 123 s each on 16 vCPUs (AMD EPYC, Intel Xeon).", "RPBE single point on a slab in our DFT code, with a search for lower electronic states, 2 runs (78 to 91 atoms): 26 to 58 s each on 16 vCPUs (AMD EPYC, Intel Xeon).", "rev-vdW-DF2 force constants of an adsorbate by finite differences in our DFT code, 3 runs (91 atoms): 284 to 1,452 s each on 16 vCPUs (AMD EPYC, Intel Xeon)."]}